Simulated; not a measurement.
{"formula": "Zn2TeS", "space_group": "Cm", "property": "point defect", "of": {"defect": "Cr on Zn's site", "site": ["Zn", "2a", 0, 0, 0]}, "method": {"name": "r²SCAN supercell at one k-point, searched from several starting structures in PBEsol, corrected for its size, and set against HSE06's band edges", "program": "VASP 6.6.1, with our DFT code for the band edges and the permittivity, and pydefect 0.10.1 for the correction", "known_error": "Twenty-nine levels of Ti to Cu, nearly all in tetrahedral semiconductors, were 0.2 eV from measured ones on average, but both in gaps of over 3.5 eV were 0.8 too high; formation energies were 0.5 eV off for Schottky and Frenkel pairs, nearly all in halides, and a like calculation of neutral oxygen vacancies was 0.8 eV off."}, "notes": ["Where Cr has a partly filled d or f shell, its levels are less sure, since r²SCAN misplaces such a shell.", "The remaining notes are on the crystal's structure and ground state.", "The gap in r²SCAN is typically 20 to 30% too narrow, by our tests."], "caution": "Some of these results are doubtful; see the notes after them.", "structure": {"cell": {"a": 13.464, "b": 4.078, "c": 7.037, "beta": 100.39}, "sites": [["Zn", "2a", 0, 0, 0], ["Zn", "2a", 0.2278, 0, 0.748], ["Zn", "2a", 0.4718, 0, 0.4433], ["Zn", "2a", 0.7437, 0, 0.2031], ["Te", "2a", 0.4256, 0, 0.7915], ["Te", "2a", 0.6692, 0, 0.5256], ["S", "2a", 0.1784, 0, 0.0482], ["S", "2a", 0.921, 0, 0.275]], "relaxed_in": "r²SCAN", "starting_structure": "a calculated one from the Alexandria database"}, "values": {"host_band_gap_eV": 2.1, "stable_charges": [1, 0, -1], "transition_levels": [{"charges": "+1/0", "above_valence_band_eV": 0.31, "below_conduction_band_eV": 1.79}, {"charges": "0/-1", "above_valence_band_eV": 1.5, "below_conduction_band_eV": 0.6}], "formation_energy_with_fermi_level_at_valence_band_top_eV": {"+2": 1.09, "+1": 0.51, "0": 0.82, "-1": 2.32}, "formation_energy_with_fermi_level_in_mid_gap_eV": 0.82, "growth_for_these_energies": {"favours_the_defect": "most", "chemical_potentials_from_elements_at_0_K_eV": {"Cr": -0.05, "Zn": -0.15}, "in_equilibrium_with": ["the phases into which the crystal would decompose, in its place", "solid ZnS from the Materials Project", "solid CrZn₂ (structure by analogy)", "solid ZnCr₂S₄ from the Materials Project"]}, "unpaired_electrons": {"+1": 3, "0": 4, "-1": 5}, "capture_of_a_carrier": {"charge_before": -1, "captures": "hole", "zero_phonon_line_eV": 1.5, "relaxation_energy_eV": 0.21, "mean_phonon_energy_meV": 27, "huang_rhys_factor": 7.7, "classical_barrier_to_nonradiative_capture_eV": 1.96, "emission_peak_if_radiative_eV": 1.29, "emission_width_at_300_K_eV": 0.26}}, "ground_state": {"method": "r²SCAN", "program": "our DFT code", "energy_above_hull_meV_per_atom": 50, "magnetic_order": "none"}, "notes_on_the_results": {"notes": ["Charges from +4 to −2 were calculated, in a supercell of 48 atoms whose images lie 10.7 Å apart. There, at one mean-value k-point, away from Γ, VASP relaxed 41 defect structures with PBEsol, and then, with r²SCAN, the best at each charge that the defect held. A relaxation stops, often at its first step in the second functional, once it is predicted to gain under 4 meV more in the first or 8 meV in the second, and that gain is counted. One that runs out of steps may have up to 50 meV left. The size correction (after Kumagai and Oba) uses a static permittivity of 9.8 to 10.2 by axis. Of three sites it is on the one that is lowest at a charge of +4, by 0.19 and 0.25 eV in PBEsol. Its other charges were started only there, and on another site its levels may differ. Of the four sites that Zn has, only three were calculated.", "Aligned by the mean electrostatic potential, HSE06's valence-band top lies 0.29 eV below r²SCAN's, and its conduction-band bottom 0.19 eV above r²SCAN's, whose gap is 1.61 eV with the supercell's settings. These values leave out spin–orbit coupling, which narrows the ground state's gap by 0.10 eV. Unless it is said below, a deep level stays put while those edges move, so its depth changes by that edge's shift.", "At a charge of +1, with three unpaired electrons and 89% of the atoms' spin on one Cr, it has 2 S at 2.33 Å and 2 Te at 2.67 Å, where Zn had 2 S at 2.37 Å and 2 Te at 2.60 Å, and lies 0.3 Å off the site. At a charge of 0, with four unpaired electrons and 94% of the atoms' spin on one Cr, it has 2 S at 2.36 Å and 2 Te at 2.79 Å, where Zn had 2 S at 2.37 Å and 2 Te at 2.60 Å, and lies 0.4 Å off the site. At a charge of −1, with five unpaired electrons and 94% of the atoms' spin on one Cr, it has 2 S at 2.41 Å and 2 Te at 2.78 Å, where Zn had 2 S at 2.37 Å and 2 Te at 2.60 Å, and lies 0.3 Å off the site.", "These energies put the crystal 50 meV per atom above its competing phases of other formulas, so it is taken as level with them, which narrows the chemical potentials' range or fixes them.", "At a charge of −1 the defect can capture a hole from the valence-band top, which frees 1.50 eV. The atoms then move, by 2.1 amu^½ Å in mass-weighted distance, and give 0.21 eV to phonons, so the emission peaks at 1.29 eV. Of that relaxation, 0.09 eV is the correction for the cell's size, mostly for the ions' polarisation beyond it. The motion and its forces are only those within the cell. By the forces that set off that motion, the phonons' mean energy is 27 meV, and so the Huang–Rhys factor is 7.7. That makes the band 0.18 eV wide at half its height in the cold, and 0.26 eV at 300 K. The two states' parabolas cross 2.0 eV up, which is the classical barrier to capture without light. Any error in HSE06's gap passes into these energies. Stiff modes rule the phonons' mean energy, so the Huang–Rhys factor is a lower bound. This isn't the light of a transition within Cr's own d or f shells, which wasn't calculated. In our tests in GaN, this method's emission peaks were 0.15 to 0.9 eV too low.", "With the Fermi level at the valence-band top, the formation energy is 3.92 eV at a charge of +4. By these runs that charge is never stable, and in a larger cell the defect may not keep it.", "No growth is in equilibrium with so unstable a crystal. Its own atoms' chemical potentials are on average 0.05 eV higher than those that are used, and one element's may be many times that, which would shift the formation energies, but not the levels.", "At a charge of +2, where it isn't stable, the last carriers may be the band's own, which only so small a cell holds near the defect. Only the nearest neighbours are listed, so longer bonds may be left out."]}, "run_times": {"this_property": ["Our DFT code, r²SCAN single point (8 atoms, 60 k-points): 5 s on 4 vCPUs (Intel Xeon 6975P-C).", "Our DFT code, HSE06 single point with band energies (8 atoms, 64 k-points, bands at 1 k-point): 79 s on 16 vCPUs (AMD EPYC).", "Our DFT code, r²SCAN single point with band energies (8 atoms, 96 k-points, bands at 4 k-points): 18 s on 4 vCPUs (Intel Xeon Platinum 8488C).", "Our DFT code, r²SCAN DFPT Γ-point phonons, permittivity and Born charges with their ground state (8 atoms, 80 k-points, 640-point k-mesh for the density and further k-points of its own for the field's response): 95 s on 16 vCPUs (AMD EPYC).", "pydefect, finite-size charge corrections, 42 runs: 1 to 3 s each on 4 vCPUs, summing to 91 s.", "Its runs, timed or not, include those on the perfect crystal, and any on an element, but not those behind its hull of competing phases."]}}